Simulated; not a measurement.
{"formula": "MgSnO3", "space_group": "R3c", "property": "self-trapping of a carrier as a small polaron", "of": {"carrier": "electron"}, "method": {"name": "r²SCAN supercell at one k-point, searched from several distortions in PBEsol, with the carrier's self-interaction avoided by taking its energy from an orbital of the distorted, neutral cell and its forces from a run with a twentieth of it, and corrected for the cell's size", "program": "VASP 6.6.1, with our DFT code for the permittivities, and pydefect 0.10.1 for the correction", "known_error": "In 34 cases in oxides and halides, of which only three were free holes, it agreed with measurement on whether a carrier traps itself."}, "notes": ["A starting distortion around a single atom was calculated for Sn, and for no other element.", "The values leave out spin–orbit coupling.", "The remaining notes are on the crystal's structure and ground state.", "The gap in r²SCAN is typically 20 to 30% too narrow, by our tests."], "values": {"trapping_energy_eV": 0.0}, "structure": {"cell": {"a": 5.238, "c": 14.04}, "sites": [["Mg", "6a", 0, 0, 0], ["Sn", "6a", 0, 0, 0.2091], ["O", "18b", 0.0355, 0.3635, 0.2741]], "relaxed_in": "r²SCAN", "starting_structure": "a calculated one from the Alexandria database"}, "ground_state": {"method": "r²SCAN", "program": "our DFT code", "energy_above_hull_meV_per_atom": 6, "magnetic_order": "none"}, "notes_on_the_results": {"notes": ["The supercell has 80 atoms, and its images lie 10.5 Å apart. In that cell, at one mean-value k-point, away from Γ, VASP relaxed two starting distortions with PBEsol, in which none bound the electron, and then the likeliest that hadn't stayed localised with r²SCAN. In r²SCAN, at that k-point, the undistorted cell's lowest empty orbital is 54% on O and 44% on Sn, counting only what lies within spheres about the atoms, which would miss much of it if it is s-like.", "No self-trapped electron was found. Held on a single Sn (one with 6 O neighbours), it costs 1.0 eV more than a free one in PBEsol. From the likeliest other starting structure it spread too far to count as localised in both functionals, even when the forces that it exerts on the atoms were artificially increased. So the trapping energy is given as 0. A large polaron, wider than the cell, isn't ruled out."]}, "run_times": {"this_property": ["Our DFT code, r²SCAN single point (10 atoms, 108 k-points): 7 s on 4 vCPUs (AMD EPYC).", "Our DFT code, r²SCAN DFPT Γ-point phonons, permittivity and Born charges with their ground state (10 atoms, 108 k-points, further k-points of its own for the field's response): 22 s on 16 vCPUs (AMD EPYC).", "pydefect, finite-size charge corrections, 2 runs: 2 to 3 s each on 4 vCPUs (Intel Xeon)."]}}